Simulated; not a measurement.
{"material": "amorphous Si₀.₆Hf₀.₄O₁.₇₁N₀.₁₉ on Si₃Ge", "family": "amorphous insulators on silicon, germanium and other cubic channels", "design": {"channel": "Si3Ge", "host": "Si", "guest": "Hf", "share": 0.4, "nitrogen": 0.1}, "what": "one periodic stack of amorphous Si₀.₆Hf₀.₄O₁.₇₁N₀.₁₉ and Si₃Ge(001), with two interfaces", "formula": "Hf17Ge24N10O87Si90", "method": "A stack is periodic, with two abrupt interfaces on Si₃Ge(001), and has no native oxide, interlayer, hydrogen or fixed charge. The insulator has just enough extra anions to take the electrons of the faces' cut bonds. The channel is an unstrained, ordered cell of eight atoms, and not a random alloy. The insulator was melted and quenched between the faces by the learned potential PET-MAD, with every mass set to 25 u, under restraints that keep the channel whole, its back bonds free of anions, the anions apart and the film unpolarised. Then r²SCAN relaxed it for up to about eight steps at one k-point, with the channel's inner planes held, and lined up the two sides by the potentials at their atoms. The insulator's edges are medians over 6 cells of the glass alone, which PET-MAD quenched and r²SCAN relaxed. They are from PBE0 with 1/ε∞ of exact exchange, in one snapshot of PET-MAD's zero-point and 300 K vibrations. The channel's edges are HSE06's at r²SCAN's lattice, with the valence edge raised as spin–orbit coupling raises r²SCAN's. The code is our DFT code, but for the channel's lattice and spin–orbit shift and the glass's ε∞, which are VASP's.", "check_against_measurements": {"summary": "This method failed its check, against internal photoemission from one group on 12 channels and photoemission from seven groups on silicon. Between channels, a change in the insulator's conduction edge over the channel's valence edge was 0.68 eV off (root mean square), where 0.5 was allowed and predicting no change gives 0.70. A change of insulator was 0.69 eV off for electrons, against 0.64, and 0.87 for holes, against 0.92. Without silica, both were about twice as far off as predicting no change. Against internal photoemission, the conduction edges of insulators other than silica lay 0.5 eV too low on silicon, on average, and 0.5 eV too high on germanium. Barriers for holes were 0.7 eV too high on average, and Al₂O₃'s and HfO₂'s on silicon 0.9 to 2.3 eV too high. Nine of the alloy channels weren't compared, SiGe among them. The channel's gap, which the barrier for electrons subtracts, is unchecked, as are the density, the permittivity and the bonds.", "properties": {}}, "caveats": ["The potential feels no long-range field, and it sets where the ions near the interface end up, and so the interface's dipole. Melting eight pairs again in r²SCAN moved their mean barriers by up to 0.7 eV, and the standard errors leave that out.", "A stack has a gap if r²SCAN gives it over 0.3 eV at its one k-point. The others are averaged in, and the mean is unsound if they are the majority.", "By our own rule, a cell is partly crystallised if its cations' strongest Bragg peak is over half a perfect crystal's. Glassy ones have 0.15 to 0.4 of it, and some lie between.", "The hybrid's gaps of these glasses can miss those of real films by about 2 eV either way. Silica's is 9.9 eV against a measured 8.9 (Afanas'ev and Stesmans, 2000)."], "against_photoemission": "This very pair wasn't compared. In the check's Si₀.₆Hf₀.₄O₂ on Si, the insulator's conduction edge over the channel's valence edge is 0.28 eV above one group's measured value, and the barrier for holes is 1.22 eV above one group's measured value. Nitrogen moves the valence edge, and this design may miss by another amount.", "this_stack": {"electron_barrier_ev": 2.649, "hole_barrier_ev": 3.602, "r2scan_gap_at_one_k_point_ev": 0.593}, "mean_of_all_stacks": {"electron_barrier_ev": 2.358, "hole_barrier_ev": 3.893, "percent_with_a_gap": 70.0}, "partly_crystallised": false, "strongest_bragg_peak_of_the_cations": 0.261, "mean_atom_of_the_channel_faces": {"bonds_to_insulator_anions": 2.0, "bonds_to_insulator_cations": 0.062, "bonds_along_the_face": 0.0, "share_with_under_four_bonds": 0.062}, "largest_force_left_ev_angstrom": 0.056, "quench_ps": 13.8, "structure_from_learned_potential": {"lattice_angstrom": [[10.99, 0.0, 0.0], [0.0, 10.99, 0.0], [0.0, 0.0, 31.929]], "sites_fractional": [["Si", 0.9695, 0.9881, 0.4289], ["Si", 0.2863, 0.2722, 0.4429], ["Si", 0.962, 0.4971, 0.4415], ["Si", 0.2892, 0.7719, 0.4358], ["Si", 0.5035, 0.9859, 0.4448], ["Si", 0.7171, 0.1967, 0.4299], ["Si", 0.4863, 0.4767, 0.4225], ["Si", 0.7769, 0.7773, 0.4315], ["Ge", 0.1147, 0.368, 0.4013], ["Si", 0.3803, 0.12, 0.3963], ["Ge", 0.1275, 0.8701, 0.3946], ["Si", 0.3758, 0.6284, 0.3874], ["Ge", 0.626, 0.355, 0.3866], ["Si", 0.8637, 0.1156, 0.3829], ["Ge", 0.6166, 0.8717, 0.3921], ["Si", 0.8746, 0.6265, 0.3902], ["Si", 0.9964, 0.2501, 0.3473], ["Ge", 0.2501, 0.0023, 0.3487], ["Si", 0.0035, 0.7489, 0.3465], ["Ge", 0.2406, 0.4979, 0.3481], ["Si", 0.4923, 0.2392, 0.345], ["Ge", 0.7397, 0.9898, 0.3426], ["Si", 0.5004, 0.7483, 0.3447], ["Ge", 0.7495, 0.4972, 0.3456], ["Si", 0.1236, 0.1264, 0.3012], ["Si", 0.3764, 0.3736, 0.3012], ["Si", 0.1236, 0.6264, 0.3012], ["Si", 0.3764, 0.8736, 0.3012], ["Si", 0.6236, 0.1264, 0.3012], ["Si", 0.8764, 0.3736, 0.3012], ["Si", 0.6236, 0.6264, 0.3012], ["Si", 0.8764, 0.8736, 0.3012], ["Si", 0.9986, 0.0014, 0.2591], ["Si", 0.2514, 0.2486, 0.2591], ["Si", 0.9986, 0.5014, 0.2591], ["Si", 0.2514, 0.7486, 0.2591], ["Si", 0.4986, 0.0014, 0.2591], ["Si", 0.7514, 0.2486, 0.2591], ["Si", 0.4986, 0.5014, 0.2591], ["Si", 0.7514, 0.7486, 0.2591], ["Ge", 0.1236, 0.3736, 0.2161], ["Si", 0.3764, 0.1264, 0.2161], ["Ge", 0.1236, 0.8736, 0.2161], ["Si", 0.3764, 0.6264, 0.2161], ["Ge", 0.6236, 0.3736, 0.2161], ["Si", 0.8764, 0.1264, 0.2161], ["Ge", 0.6236, 0.8736, 0.2161], ["Si", 0.8764, 0.6264, 0.2161], ["Si", 0.9986, 0.2486, 0.1721], ["Ge", 0.2514, 0.0014, 0.1721], ["Si", 0.9986, 0.7486, 0.1721], ["Ge", 0.2514, 0.5014, 0.1721], ["Si", 0.4986, 0.2486, 0.1721], ["Ge", 0.7514, 0.0014, 0.1721], ["Si", 0.4986, 0.7486, 0.1721], ["Ge", 0.7514, 0.5014, 0.1721], ["Si", 0.1236, 0.1264, 0.1291], ["Si", 0.3764, 0.3736, 0.1291], ["Si", 0.1236, 0.6264, 0.1291], ["Si", 0.3764, 0.8736, 0.1291], ["Si", 0.6236, 0.1264, 0.1291], ["Si", 0.8764, 0.3736, 0.1291], ["Si", 0.6236, 0.6264, 0.1291], ["Si", 0.8764, 0.8736, 0.1291], ["Si", 0.0002, 0.0038, 0.0902], ["Si", 0.2537, 0.2473, 0.0855], ["Si", 0.0013, 0.5026, 0.0894], ["Si", 0.2491, 0.7483, 0.0866], ["Si", 0.4936, 0.0111, 0.0866], ["Si", 0.7468, 0.2502, 0.0868], ["Si", 0.5011, 0.5018, 0.0868], ["Si", 0.7409, 0.7568, 0.0881], ["Ge", 0.1244, 0.3775, 0.0463], ["Si", 0.3814, 0.1346, 0.0384], ["Ge", 0.1103, 0.8721, 0.047], ["Si", 0.3864, 0.6342, 0.0446], ["Ge", 0.6233, 0.3768, 0.0417], ["Si", 0.8816, 0.1282, 0.0488], ["Ge", 0.6203, 0.8904, 0.0447], ["Si", 0.876, 0.6331, 0.0519], ["Si", 0.9832, 0.2677, 0.0065], ["Ge", 0.2661, 0.9685, 0.0058], ["Si", 0.9619, 0.7678, 0.0055], ["Ge", 0.2687, 0.4931, 0.0037], ["Si", 0.4905, 0.2803, 0.9936], ["Ge", 0.7864, 0.9836, 0.0033], ["Si", 0.4917, 0.7741, 0.0018], ["Ge", 0.7865, 0.4923, 0.005], ["N", 0.3698, 0.8501, 0.9813], ["O", 0.0283, 0.1863, 0.7487], ["Hf", 0.1255, 0.1474, 0.6981], ["Hf", 0.3167, 0.3855, 0.9124], ["O", 0.5912, 0.1162, 0.7736], ["Si", 0.089, 0.6817, 0.7287], ["Si", 0.2899, 0.3884, 0.6493], ["O", 0.3455, 0.1954, 0.8116], ["O", 0.9559, 0.5821, 0.8243], ["O", 0.6014, 0.3173, 0.8169], ["O", 0.9964, 0.1236, 0.6017], ["Si", 0.5424, 0.9818, 0.7664], ["O", 0.4693, 0.1863, 0.6953], ["Hf", 0.7269, 0.9796, 0.572], ["N", 0.8338, 0.935, 0.6236], ["Si", 0.4416, 0.036, 0.5944], ["Hf", 0.0395, 0.9178, 0.8532], ["Si", 0.9946, 0.555, 0.5386], ["O", 0.0337, 0.261, 0.8866], ["O", 0.9987, 0.7657, 0.6455], ["O", 0.1862, 0.038, 0.8667], ["O", 0.6159, 0.103, 0.4479], ["O", 0.5222, 0.1427, 0.8715], ["O", 0.1883, 0.6288, 0.7633], ["O", 0.2181, 0.8562, 0.6242], ["O", 0.9122, 0.682, 0.5409], ["O", 0.7448, 0.9328, 0.9021], ["O", 0.5874, 0.0619, 0.5958], ["Si", 0.8023, 0.282, 0.6477], ["O", 0.206, 0.2885, 0.6736], ["Si", 0.8346, 0.5212, 0.9097], ["Si", 0.9214, 0.2214, 0.8557], ["Si", 0.326, 0.7937, 0.5959], ["O", 0.4155, 0.6615, 0.7337], ["O", 0.5274, 0.9491, 0.4955], ["O", 0.3994, 0.0156, 0.6439], ["O", 0.8922, 0.8239, 0.8275], ["O", 0.2364, 0.5262, 0.6617], ["Hf", 0.9462, 0.5516, 0.6441], ["Si", 0.2579, 0.6242, 0.522], ["N", 0.4141, 0.8978, 0.5708], ["O", 0.6609, 0.2897, 0.6604], ["O", 0.8049, 0.6624, 0.6358], ["O", 0.0225, 0.5805, 0.7008], ["O", 0.5834, 0.7306, 0.9651], ["O", 0.3813, 0.3812, 0.9822], ["O", 0.8682, 0.1573, 0.6675], ["Si", 0.9338, 0.0451, 0.6398], ["O", 0.2317, 0.3826, 0.8561], ["O", 0.7286, 0.6799, 0.8034], ["O", 0.1813, 0.8276, 0.8301], ["O", 0.2525, 0.7047, 0.4794], ["O", 0.2106, 0.9702, 0.9492], ["Si", 0.3336, 0.6121, 0.7721], ["O", 0.4733, 0.7062, 0.522], ["O", 0.8735, 0.3999, 0.6645], ["O", 0.7943, 0.2299, 0.7714], ["O", 0.7909, 0.5804, 0.9546], ["Hf", 0.557, 0.7622, 0.8193], ["Si", 0.8205, 0.0522, 0.9131], ["O", 0.9657, 0.03, 0.9038], ["N", 0.9105, 0.5168, 0.4911], ["O", 0.2769, 0.7559, 0.904], ["O", 0.2721, 0.0642, 0.7142], ["O", 0.2849, 0.37, 0.6], ["O", 0.2881, 0.2136, 0.9226], ["O", 0.9953, 0.078, 0.4695], ["Si", 0.5118, 0.8442, 0.5315], ["O", 0.2668, 0.2473, 0.492], ["N", 0.0513, 0.9931, 0.6698], ["O", 0.0309, 0.7989, 0.8987], ["O", 0.2534, 0.7049, 0.5644], ["O", 0.9917, 0.5015, 0.5858], ["Si", 0.9027, 0.1634, 0.4962], ["Si", 0.2606, 0.7193, 0.8493], ["O", 0.3559, 0.4682, 0.7782], ["O", 0.6496, 0.8352, 0.5516], ["O", 0.743, 0.7154, 0.4765], ["Si", 0.9088, 0.1948, 0.5684], ["O", 0.0604, 0.1889, 0.9736], ["Si", 0.4042, 0.0569, 0.6916], ["O", 0.5946, 0.3379, 0.7365], ["O", 0.7975, 0.1748, 0.8823], ["O", 0.1683, 0.78, 0.7004], ["N", 0.4388, 0.4176, 0.6707], ["Hf", 0.3501, 0.3079, 0.5457], ["O", 0.5941, 0.7593, 0.8768], ["O", 0.868, 0.0038, 0.7574], ["O", 0.8159, 0.2738, 0.5971], ["O", 0.8745, 0.8829, 0.4459], ["O", 0.5649, 0.2563, 0.9514], ["O", 0.5683, 0.5267, 0.4607], ["O", 0.0558, 0.6813, 0.9795], ["Hf", 0.4098, 0.3554, 0.821], ["O", 0.4095, 0.7146, 0.629], ["O", 0.3815, 0.3871, 0.4421], ["Hf", 0.1312, 0.1295, 0.9191], ["Si", 0.1147, 0.8535, 0.6593], ["O", 0.9866, 0.7545, 0.7551], ["Hf", 0.109, 0.6553, 0.9217], ["O", 0.8011, 0.8163, 0.6963], ["Hf", 0.057, 0.4471, 0.8487], ["O", 0.8101, 0.6507, 0.8825], ["O", 0.7047, 0.5627, 0.5393], ["Si", 0.5402, 0.3129, 0.6883], ["N", 0.4691, 0.4047, 0.8821], ["Hf", 0.7143, 0.7695, 0.9248], ["Si", 0.3246, 0.879, 0.9305], ["O", 0.4788, 0.9622, 0.7221], ["Si", 0.8524, 0.6804, 0.8317], ["O", 0.3799, 0.8841, 0.444], ["Hf", 0.3799, 0.0586, 0.8501], ["O", 0.1745, 0.6033, 0.8622], ["O", 0.9174, 0.3446, 0.8291], ["O", 0.9772, 0.259, 0.5285], ["O", 0.231, 0.5234, 0.9486], ["O", 0.9492, 0.1083, 0.8227], ["Si", 0.8038, 0.6269, 0.5104], ["O", 0.6441, 0.8754, 0.774], ["O", 0.1286, 0.5536, 0.5212], ["O", 0.986, 0.5098, 0.9063], ["N", 0.8324, 0.0915, 0.5374], ["O", 0.3721, 0.1481, 0.5738], ["O", 0.7821, 0.0917, 0.96], ["Si", 0.8489, 0.798, 0.6483], ["Hf", 0.5364, 0.5292, 0.52], ["Si", 0.6485, 0.2528, 0.7734], ["O", 0.4619, 0.9385, 0.8088], ["O", 0.3471, 0.5079, 0.5257], ["O", 0.8915, 0.374, 0.9893], ["Hf", 0.8266, 0.8338, 0.7553], ["N", 0.3819, 0.6827, 0.8191], ["O", 0.5171, 0.3599, 0.5415], ["O", 0.8086, 0.2418, 0.4679], ["N", 0.8481, 0.842, 0.98], ["Si", 0.9087, 0.1366, 0.7714], ["Hf", 0.3913, 0.6011, 0.6748], ["O", 0.4123, 0.947, 0.9002], ["O", 0.7564, 0.4082, 0.8978], ["Hf", 0.6099, 0.2884, 0.8895]]}, "structure_after_r2scan": {"lattice_angstrom": [[10.99, 0.0, 0.0], [0.0, 10.99, 0.0], [0.0, 0.0, 31.929]], "sites_fractional": [["Si", 0.9707, 0.9893, 0.4242], ["Si", 0.2862, 0.276, 0.4385], ["Si", 0.9639, 0.4986, 0.4376], ["Si", 0.2919, 0.7725, 0.4304], ["Si", 0.504, 0.9892, 0.4383], ["Si", 0.7213, 0.1981, 0.4244], ["Si", 0.4887, 0.4794, 0.4197], ["Si", 0.7796, 0.7762, 0.4261], ["Ge", 0.115, 0.3668, 0.3994], ["Si", 0.3803, 0.1244, 0.3945], ["Ge", 0.1285, 0.8713, 0.3925], ["Si", 0.3787, 0.6284, 0.3845], ["Ge", 0.6279, 0.3579, 0.3849], ["Si", 0.8668, 0.1161, 0.3791], ["Ge", 0.6186, 0.87, 0.3899], ["Si", 0.8773, 0.6271, 0.3865], ["Si", 0.998, 0.2512, 0.3454], ["Ge", 0.2523, 0.004, 0.3472], ["Si", 0.0056, 0.751, 0.3448], ["Ge", 0.2413, 0.4977, 0.3469], ["Si", 0.4932, 0.2409, 0.3438], ["Ge", 0.7399, 0.9891, 0.3408], ["Si", 0.5013, 0.7495, 0.3428], ["Ge", 0.7501, 0.4976, 0.3439], ["Si", 0.1236, 0.1264, 0.3012], ["Si", 0.3764, 0.3736, 0.3012], ["Si", 0.1236, 0.6264, 0.3012], ["Si", 0.3764, 0.8736, 0.3012], ["Si", 0.6236, 0.1264, 0.3012], ["Si", 0.8764, 0.3736, 0.3012], ["Si", 0.6236, 0.6264, 0.3012], ["Si", 0.8764, 0.8736, 0.3012], ["Si", 0.9986, 0.0014, 0.2591], ["Si", 0.2514, 0.2486, 0.2591], ["Si", 0.9986, 0.5014, 0.2591], ["Si", 0.2514, 0.7486, 0.2591], ["Si", 0.4986, 0.0014, 0.2591], ["Si", 0.7514, 0.2486, 0.2591], ["Si", 0.4986, 0.5014, 0.2591], ["Si", 0.7514, 0.7486, 0.2591], ["Ge", 0.1236, 0.3736, 0.2161], ["Si", 0.3764, 0.1264, 0.2161], ["Ge", 0.1236, 0.8736, 0.2161], ["Si", 0.3764, 0.6264, 0.2161], ["Ge", 0.6236, 0.3736, 0.2161], ["Si", 0.8764, 0.1264, 0.2161], ["Ge", 0.6236, 0.8736, 0.2161], ["Si", 0.8764, 0.6264, 0.2161], ["Si", 0.9986, 0.2486, 0.1721], ["Ge", 0.2514, 0.0014, 0.1721], ["Si", 0.9986, 0.7486, 0.1721], ["Ge", 0.2514, 0.5014, 0.1721], ["Si", 0.4986, 0.2486, 0.1721], ["Ge", 0.7514, 0.0014, 0.1721], ["Si", 0.4986, 0.7486, 0.1721], ["Ge", 0.7514, 0.5014, 0.1721], ["Si", 0.1236, 0.1264, 0.1291], ["Si", 0.3764, 0.3736, 0.1291], ["Si", 0.1236, 0.6264, 0.1291], ["Si", 0.3764, 0.8736, 0.1291], ["Si", 0.6236, 0.1264, 0.1291], ["Si", 0.8764, 0.3736, 0.1291], ["Si", 0.6236, 0.6264, 0.1291], ["Si", 0.8764, 0.8736, 0.1291], ["Si", 0.0016, 0.0031, 0.0889], ["Si", 0.2537, 0.247, 0.0847], ["Si", 0.0023, 0.5014, 0.0885], ["Si", 0.2494, 0.7468, 0.0853], ["Si", 0.4965, 0.0073, 0.0858], ["Si", 0.7486, 0.2484, 0.0857], ["Si", 0.5019, 0.5002, 0.0859], ["Si", 0.7427, 0.7544, 0.0873], ["Ge", 0.123, 0.3754, 0.0439], ["Si", 0.3817, 0.13, 0.0373], ["Ge", 0.1092, 0.8697, 0.0442], ["Si", 0.3862, 0.6295, 0.0421], ["Ge", 0.6228, 0.3743, 0.0396], ["Si", 0.8824, 0.1259, 0.0462], ["Ge", 0.6208, 0.8854, 0.0424], ["Si", 0.8765, 0.6304, 0.0498], ["Si", 0.9834, 0.2654, 0.0027], ["Ge", 0.2684, 0.9634, 0.0033], ["Si", 0.96, 0.7642, 0.0024], ["Ge", 0.2698, 0.4866, 0.0005], ["Si", 0.4891, 0.2741, 0.992], ["Ge", 0.7865, 0.98, 0.0007], ["Si", 0.4925, 0.7683, 0.9989], ["Ge", 0.7884, 0.4871, 0.0029], ["N", 0.3725, 0.847, 0.9776], ["O", 0.0306, 0.1854, 0.7461], ["Hf", 0.132, 0.1539, 0.696], ["Hf", 0.3182, 0.3764, 0.9093], ["O", 0.5916, 0.1156, 0.7686], ["Si", 0.0949, 0.6836, 0.7245], ["Si", 0.2996, 0.3914, 0.6459], ["O", 0.3488, 0.1919, 0.8074], ["O", 0.9521, 0.5744, 0.8199], ["O", 0.6007, 0.3168, 0.8125], ["O", 0.003, 0.1248, 0.5949], ["Si", 0.5421, 0.9807, 0.7643], ["O", 0.4789, 0.184, 0.6883], ["Hf", 0.7307, 0.9868, 0.5691], ["N", 0.84, 0.9455, 0.6207], ["Si", 0.4429, 0.0373, 0.5913], ["Hf", 0.0381, 0.9093, 0.8502], ["Si", 0.9989, 0.5634, 0.5335], ["O", 0.0377, 0.2549, 0.8819], ["O", 0.0018, 0.7756, 0.6424], ["O", 0.1818, 0.0305, 0.8622], ["O", 0.6203, 0.1038, 0.4415], ["O", 0.5296, 0.1371, 0.8671], ["O", 0.1941, 0.6273, 0.7577], ["O", 0.2221, 0.8528, 0.6201], ["O", 0.9187, 0.6918, 0.5341], ["O", 0.749, 0.9249, 0.8976], ["O", 0.5884, 0.0664, 0.5911], ["Si", 0.8118, 0.2906, 0.6432], ["O", 0.2124, 0.2924, 0.6692], ["Si", 0.8337, 0.5152, 0.9067], ["Si", 0.9219, 0.2157, 0.8528], ["Si", 0.3318, 0.7927, 0.5924], ["O", 0.4232, 0.6592, 0.7306], ["O", 0.5202, 0.9521, 0.4891], ["O", 0.4022, 0.0127, 0.6405], ["O", 0.892, 0.8163, 0.8226], ["O", 0.2525, 0.5314, 0.6584], ["Hf", 0.9497, 0.5653, 0.6389], ["Si", 0.2623, 0.6272, 0.5172], ["N", 0.4173, 0.8997, 0.5667], ["O", 0.6701, 0.2887, 0.6552], ["O", 0.8081, 0.6758, 0.6295], ["O", 0.0351, 0.5842, 0.6937], ["O", 0.5807, 0.725, 0.961], ["O", 0.3762, 0.3687, 0.9777], ["O", 0.8873, 0.1713, 0.6625], ["Si", 0.9447, 0.0534, 0.6355], ["O", 0.2338, 0.3816, 0.8522], ["O", 0.7263, 0.6757, 0.7994], ["O", 0.1783, 0.8202, 0.8257], ["O", 0.2599, 0.7095, 0.4749], ["O", 0.2124, 0.9663, 0.9456], ["Si", 0.338, 0.61, 0.7687], ["O", 0.4799, 0.7112, 0.5174], ["O", 0.8738, 0.4149, 0.658], ["O", 0.7959, 0.2242, 0.767], ["O", 0.789, 0.5747, 0.9512], ["Hf", 0.5567, 0.762, 0.8171], ["Si", 0.8215, 0.045, 0.9102], ["O", 0.967, 0.0249, 0.9007], ["N", 0.9116, 0.521, 0.4867], ["O", 0.2742, 0.7512, 0.9005], ["O", 0.2779, 0.0693, 0.7104], ["O", 0.2903, 0.3762, 0.5963], ["O", 0.2951, 0.1987, 0.9102], ["O", 0.9954, 0.0797, 0.4646], ["Si", 0.5142, 0.8507, 0.5267], ["O", 0.2726, 0.2519, 0.488], ["N", 0.0639, 0.0021, 0.6643], ["O", 0.0271, 0.7886, 0.8944], ["O", 0.2594, 0.7062, 0.5597], ["O", 0.9974, 0.5133, 0.5809], ["Si", 0.904, 0.1665, 0.4914], ["Si", 0.2588, 0.7144, 0.8461], ["O", 0.361, 0.4653, 0.7736], ["O", 0.6553, 0.8485, 0.5444], ["O", 0.7437, 0.7164, 0.4712], ["Si", 0.9138, 0.1986, 0.5634], ["O", 0.0629, 0.1938, 0.968], ["Si", 0.4101, 0.0565, 0.6883], ["O", 0.6035, 0.3352, 0.7315], ["O", 0.7987, 0.1676, 0.8789], ["O", 0.1721, 0.7873, 0.6976], ["N", 0.4501, 0.4159, 0.6651], ["Hf", 0.3539, 0.3092, 0.5426], ["O", 0.5978, 0.7568, 0.8736], ["O", 0.8757, 0.9997, 0.7524], ["O", 0.8249, 0.2798, 0.5925], ["O", 0.8741, 0.8847, 0.4395], ["O", 0.5612, 0.2496, 0.9489], ["O", 0.5675, 0.5264, 0.4591], ["O", 0.0521, 0.6791, 0.9751], ["Hf", 0.4094, 0.3531, 0.8177], ["O", 0.4181, 0.7117, 0.6237], ["O", 0.3782, 0.3921, 0.4353], ["Hf", 0.1325, 0.1217, 0.9155], ["Si", 0.1215, 0.8591, 0.6563], ["O", 0.9863, 0.7499, 0.7495], ["Hf", 0.1092, 0.6484, 0.9188], ["O", 0.8005, 0.8191, 0.6933], ["Hf", 0.0559, 0.4415, 0.8455], ["O", 0.8085, 0.6439, 0.8789], ["O", 0.7096, 0.5695, 0.5358], ["Si", 0.5501, 0.3109, 0.6839], ["N", 0.4694, 0.3985, 0.8789], ["Hf", 0.7174, 0.7636, 0.9232], ["Si", 0.3252, 0.8731, 0.9275], ["O", 0.4819, 0.961, 0.7188], ["Si", 0.8492, 0.6732, 0.8284], ["O", 0.3798, 0.8876, 0.4347], ["Hf", 0.378, 0.0614, 0.8494], ["O", 0.1712, 0.5989, 0.858], ["O", 0.9169, 0.3383, 0.8256], ["O", 0.9809, 0.2613, 0.5228], ["O", 0.2316, 0.5172, 0.9449], ["O", 0.9484, 0.1028, 0.8193], ["Si", 0.8068, 0.633, 0.5062], ["O", 0.6446, 0.8746, 0.7709], ["O", 0.131, 0.5604, 0.5142], ["O", 0.9845, 0.5041, 0.9025], ["N", 0.8323, 0.0977, 0.5326], ["O", 0.3728, 0.1482, 0.5698], ["O", 0.7808, 0.086, 0.9564], ["Si", 0.8519, 0.8087, 0.6459], ["Hf", 0.5399, 0.533, 0.5185], ["Si", 0.6508, 0.251, 0.7701], ["O", 0.4606, 0.9399, 0.806], ["O", 0.3504, 0.5099, 0.52], ["O", 0.8901, 0.3696, 0.9836], ["Hf", 0.8276, 0.8311, 0.7532], ["N", 0.3817, 0.6795, 0.8159], ["O", 0.52, 0.3607, 0.537], ["O", 0.8126, 0.2459, 0.4622], ["N", 0.8478, 0.839, 0.9755], ["Si", 0.9113, 0.1325, 0.7686], ["Hf", 0.408, 0.6008, 0.6714], ["O", 0.4107, 0.937, 0.8951], ["O", 0.7561, 0.4029, 0.8932], ["Hf", 0.6098, 0.282, 0.8884]]}, "definitions": "The barrier for holes is the channel's valence edge less the insulator's, and that for electrons is the insulator's conduction edge less the channel's. By our own rule, the glass's valence edge passes over one filled level for every 20 anions, which in oxides usually puts it 0.2 to 0.7 eV under the highest, and with nitrogen can put it further. Its conduction edge passes over up to as many empty levels that are spread over fewer than ten atoms.", "run_times": ["r²SCAN and HSE06 on the channel's crystal in our DFT code (8 atoms): 120 s on 16 vCPUs (Intel Xeon).", "melt, quench and vibrations of the glass with PET-MAD, 6 runs (110 atoms): 2,284 to 2,902 s each on 4 vCPUs (AMD EPYC).", "r²SCAN relaxation of the glass in our DFT code, 6 runs (110 atoms): 137 to 365 s each on 16 vCPUs (AMD EPYC, Intel Xeon).", "levels of the glass in our DFT code, once with HSE06 and twice with dielectric-dependent PBE0, 6 runs (110 atoms): 372 to 637 s each on 16 vCPUs (AMD EPYC, Intel Xeon).", "melt and quench of the insulator on the channel with PET-MAD, 10 runs (228 atoms): 1,138 to 1,678 s each on 16 vCPUs (AMD EPYC).", "r²SCAN relaxation of the stack in our DFT code, 10 runs (228 atoms): 170 to 402 s each on 16 vCPUs (AMD EPYC, Intel Xeon)."]}